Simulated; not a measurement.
{"step": "CH2CHC* + O* → CHCHC* + OH*", "face": "Co(0001)", "about": "Part of a network of reactions for the thermal atomic layer deposition of Co on itself. The slab was cut from the crystal at rev-vdW-DF2's lattice (a = 2.478, c = 4.003 Å), and is 6.0 Å thick, with its lowest 50% of atoms held. It's a magnet in rev-vdW-DF2, with up to 1.7 μB on an atom, and the learned potentials that proposed its structures take no spin. In rev-vdW-DF2's tests of this slab with Cl, CO and an adatom, a finer k-mesh than the energies' moved an energy of adsorption by up to 0.02 eV (1.2%), a wider cell (where the site was the same) by 0.01 eV (0.7%), and more held layers by 0.02 eV (0.9%), where the percentages are of those energies' mean size. r²SCAN+rVV10 makes the clean slab a stronger magnet than rev-vdW-DF2 does (1.80 μB an atom against 1.67), and can stand apart on it: counted from CH₄ and H₂, it puts a C atom 0.67 eV higher, against at most 0.13 on the pure metals without spin.", "method": "Plane-wave PAW DFT in our DFT code. rev-vdW-DF2 made the structures and vibrations, from starts that learned potentials proposed, and r²SCAN+rVV10, optB88-vdW and RPBE are single points on those structures. optB88-vdW is close kin to rev-vdW-DF2, so their agreement shows little, and RPBE has no dispersion, so it binds large fragments too weakly. A star marks what is adsorbed. Each fragment is alone in its cell on a clean face, where a film that grows is crowded and rough. Energies are electronic, with no zero-point energy unless they say so. The slab is Co64, with its lowest 32 atoms held, in a cell of 0.85 nm² by 22.5 Å, with a dipole correction. Its k-mesh is 2×2 shifted for structures and 3×3 shifted for energies, which are extrapolated from a Gaussian smearing of 0.2 eV. Each energy had a search for lower electronic states. rev-vdW-DF2's also tested for a magnet, and the other methods have spin only where it found one. Wavenumbers are with the slab held still, so by the reduced mass the stretch of a bond to one of its atoms is too low, by up to about half where that atom is much the lighter. Reactants and products are each at their lowest found, and apart, from runs that aren't among those timed here. Atoms count as bonded within 1.22 times the sum of their covalent radii plus 0.1 Å, and hollows of different stacking aren't told apart.", "search": "The learned potential PET-MAD began 18 scans and 40 guesses with the bonds half made, and refined the lowest, which it also tried at 24 other places. Another learned potential climbed from 32 copies of the lowest tops. DFT tried 3 of the lowest paths, and a lower one may exist. Moves between sites and conformers are taken to be faster than the step. One calculator jumped between all these structures, which is the likely cause of any warning on its trajectory's energy.", "known_errors": ["Against 15 barriers of small molecules on Ru, Rh, Ir and NiAl, derived from measurements (three are those of functionals that match molecular beams, one of them RPBE), the mean absolute error was 0.41 eV (46% of the mean size) in rev-vdW-DF2, 0.50 (55%) in r²SCAN+rVV10, 0.35 (39%) in optB88-vdW and 0.16 (18%) in RPBE. On average rev-vdW-DF2 put the 7 from the gas 0.56 eV (77%) too low, the 5 splittings on the surface 0.29 eV (31%) too low and the 3 recombinations 0.28 eV (22%) too high. In rev-vdW-DF2, 29 differences between them of over 0.2 eV (0.87 on average) were 58% off, and 86% had the right sign. So rev-vdW-DF2 missed our pass mark (0.2 eV and 25%, with differences under 50% off and 85% right in sign). RPBE met it. Trends between faces are barely tested. No measured case had a halogen, a precursor or a large ligand, or was on Mo or a silicide.", "A random 162 steps were searched again on PET-MAD alone, about three times as hard and from another seed. In rev-vdW-DF2 its top was over 0.1 eV lower (about 14% of a typical barrier) in 24, and that much higher in 11. Only 10 of the lower ones were converged saddles that lead to the products, and those were at most 0.5 eV lower.", "As a test of the program alone, VASP made r²SCAN+rVV10 single points on the same structures for 1099 steps of smaller fragments without spin. Its barriers differed from our DFT code's by a mean 0.004 eV (0.6% of their mean size), and by at most 0.03."], "outcome": "The top is a saddle that was converged on DFT's forces, with a negative curvature along its mode. DFT relaxations from its two sides gave the structures before and after it. Those could stop at 0.05 eV/Å, so either may be a shelf and no true minimum.", "top_above_the_reactants_eV": {"rev-vdW-DF2": 1.2, "r²SCAN+rVV10": 1.21, "optB88-vdW": 1.24, "RPBE": 1.21, "range": "0.04 eV, 3% of their mean size (0.04 eV without RPBE)"}, "reaction_energy_eV": {"rev-vdW-DF2": 0.26, "r²SCAN+rVV10": 0.22, "optB88-vdW": 0.28, "RPBE": 0.29, "range": "0.07 eV, 27% of their mean size (0.06 eV without RPBE)", "signs": "agree"}, "rates": {"about": "By transition-state theory, at kT/h over the highest in free energy of the top and the two sides, with no tunnelling, diffusion or count of equivalent paths. Where two fragments meet, a constant is per site, and is to be multiplied by both coverages. The adsorbate's atoms vibrate harmonically on a rigid slab, with imaginary modes and those under 50 cm⁻¹ raised to that, which understates the entropy of what is loosely bound.", "°C": [200, 300, 400], "forward": {"rev-vdW-DF2_zero_point_change_to_the_top_eV": -0.13, "rev-vdW-DF2_prefactor_over_the_top_at_300_°C_per_s": "9.0e+12", "log10_rate_constant_per_s": {"rev-vdW-DF2": [1.6, 3.6, 5.0], "r²SCAN+rVV10": [1.4, 3.5, 4.9], "optB88-vdW": [1.2, 3.3, 4.8], "RPBE": [1.4, 3.5, 5.0], "range": [0.4, 0.3, 0.2], "range_without_RPBE": [0.4, 0.3, 0.2]}}, "backward": {"rev-vdW-DF2_zero_point_change_to_the_top_eV": -0.11, "rev-vdW-DF2_prefactor_over_the_top_at_300_°C_per_s": "5.1e+12", "log10_rate_constant_per_s": {"rev-vdW-DF2": [3.9, 5.4, 6.5], "r²SCAN+rVV10": [3.3, 4.9, 6.1], "optB88-vdW": [3.6, 5.2, 6.3], "RPBE": [4.0, 5.5, 6.6], "range": [0.7, 0.6, 0.5], "range_without_RPBE": [0.6, 0.5, 0.4]}}}, "in_rev-vdW-DF2": {"apart": {"CH2CHC*": "C to 3 Co; C to 1 Co; C to 2 Co", "O*": "O to 3 Co", "CHCHC*": "C to 3 Co (×2); C to 1 Co", "OH*": "O to 3 Co"}, "along_the_path": {"before": {"eV_against_the_top_on_the_structures_mesh": -0.91, "parting_C4–H5_Å": 1.1, "forming_H5–O7_Å": 2.32, "bonded": "C to 3 Co; C to 1 Co (×2); O to 3 Co"}, "top": {"eV_against_the_top_on_the_structures_mesh": 0.0, "parting_C4–H5_Å": 1.48, "forming_H5–O7_Å": 1.27, "bonded": "C to 3 Co; C to 1 Co; C to 2 Co; H to 1 Co; O to 3 Co"}, "after": {"eV_against_the_top_on_the_structures_mesh": -0.74, "parting_C4–H5_Å": 3.06, "forming_H5–O7_Å": 0.97, "bonded": "C to 3 Co (×2); C to 1 Co; O to 3 Co"}}, "at_the_top": {"bonds_to_the_slab_Å": {"C1–Co(s)": [1.84, 1.86, 1.94], "C2–Co(s)": [2.08], "C4–Co(s)": [2.06, 2.15], "H5–Co(s)": [1.78], "O7–Co(s)": [1.9, 1.92, 2.11]}, "own_bonds_Å": {"C1–C2": 1.42, "C2–H3": 1.1, "C2–C4": 1.44, "C4–H6": 1.1}, "bader_charge_e": -1.52, "bader_charges_e": {"C1": -0.53, "C2": -0.07, "H3": 0.06, "C4": -0.42, "H5": 0.38, "H6": 0.04, "O7": -0.99}, "work_function_eV": {"clean": 5.21, "with_it": 4.82}, "d_band_centre_of_the_bonded_atoms_when_clean_eV": -1.39, "moment_of_the_cell_μB": {"clean": 106.89, "with_it": 104.63}, "largest_move_of_a_slab_atom_Å": 0.12, "wavenumbers_cm-1": "1578i 184 243 303 324 334 419 443 486 487 608 755 869 1021 1074 1135 1187 1297 1412 2930 3017", "structure_Å": "C1 0.00 0.00 1.18; C2 -1.06 -0.31 2.08; H3 -0.93 -1.00 2.92; C4 -2.35 0.20 1.71; H5 -2.43 1.68 1.74; H6 -3.19 -0.19 2.32; O7 -2.52 2.90 1.40; Co(s) -1.37 -0.83 0.10; Co(s) 1.21 -0.80 0.06; Co(s) -0.01 1.42 -0.01; Co(s) -2.58 1.32 0.00; Co(s) -3.80 3.50 0.12; Co(s) -1.27 3.50 0.10"}}, "doubts": ["Some of these results are doubtful; see the notes after them."], "notes_on_the_results": {"doubts": ["The top changes the cell's moment by -2.3 μB in rev-vdW-DF2, but by -0.2 in r²SCAN+rVV10, so their magnetic states may differ."]}, "run_times": ["a search for a fragment's poses with the learned potential PET-MAD (70 atoms): 321 s on 16 vCPUs (AMD EPYC).", "a search for a step's saddles with the learned potential PET-MAD (71 atoms): 1,108 s on 16 vCPUs (Intel Xeon).", "rev-vdW-DF2 search for a saddle and its ends in our DFT code, with the learned potential PET-MAD choosing the steps, 2 runs (71 atoms): 527 to 1,460 s each on 16 vCPUs (AMD EPYC, Intel Xeon).", "rev-vdW-DF2 relaxation of a slab in our DFT code (64 atoms): 82 s on 16 vCPUs (Intel Xeon).", "rev-vdW-DF2 single point on a slab in our DFT code, with a search for lower electronic states, 3 runs (64 to 71 atoms): 138 to 494 s each on 16 vCPUs (Intel Xeon).", "r²SCAN+rVV10 single point on a slab in our DFT code, with a search for lower electronic states, 2 runs (64 to 71 atoms): 241 to 722 s each on 16 vCPUs (AMD EPYC, Intel Xeon).", "optB88-vdW single point on a slab in our DFT code, with a search for lower electronic states, 2 runs (64 to 71 atoms): 180 to 277 s each on 16 vCPUs (AMD EPYC, Intel Xeon).", "RPBE single point on a slab in our DFT code, with a search for lower electronic states, 2 runs (64 to 71 atoms): 124 to 192 s each on 16 vCPUs (AMD EPYC, Intel Xeon).", "searches for saddles and their ends with a learned potential, and not DFT (71 atoms): 13 s on one shared H100.", "rev-vdW-DF2 force constants of an adsorbate by finite differences in our DFT code, 2 runs (71 atoms): 420 to 510 s each on 16 vCPUs (AMD EPYC, Intel Xeon)."]}